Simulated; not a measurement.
{"formula": "V2W3Mo2", "space_group": "C2/m", "property": "orbital make-up of the electronic states", "method": {"name": "r²SCAN, with Löwdin's projections of the states", "program": "our DFT code", "known_error": "In our tests on 61 crystals, our DFT code and VASP agreed within 0.05 eV on a centre and 1 point on a share nine times in ten, but another choice of orbitals often changes a share by 10 to 60% of itself, and typically moves a centre by 0.1 eV, or by 0.3 for an early metal's d and 0.7 for a metal's p."}, "notes": ["Our DFT code projects the states on free atoms' orbitals, made orthogonal by Löwdin's method, and our own script averages over energy, so counts and shares are approximate.", "A shell's centre is the mean energy of the middle 80% of its filled states, over all its element's atoms, and its marks are the means around their 10% and 90% points. Its count includes its share of the bonds, so a formally empty shell has one too.", "Energies are from the Fermi level, and states are counted down to −17 eV. A shell may have gaps between its marks, so its centre is a mean and needn't be a level. Weight in a distant band can pull a mark far out, and the centre too.", "Densities of states are of both spins, and are converged to about 5%, except beside narrow peaks and in dips. Those at the Fermi level are averaged over about 0.1 eV, so beside a steep edge they take in its tail.", "The rest of the states lies in shells that aren't named, such as most elements' outer s, or in no orbital, as between the atoms. Most metals' empty p shells aren't projected on, so their neighbours' counts and shares take in part of that weight.", "These states are calculated without spin–orbit coupling, which would split W 5d."], "structure": {"cell": {"a": 9.306, "b": 4.411, "c": 5.156, "beta": 95.67}, "sites": [["V", "4i", 0.2857, 0, 0.1385], ["W", "2a", 0, 0, 0], ["W", "4i", 0.1455, 0, 0.5729], ["Mo", "4i", 0.4281, 0, 0.7153]], "relaxed_in": "r²SCAN", "starting_structure": "a calculated one from the Alexandria database"}, "values": {"filled_shells": {"V 3d": {"electrons_per_atom": 3.9, "centre_eV": -1.71, "lower_mark_eV": -3.9, "upper_mark_eV": -0.5}, "W 5d": {"electrons_per_atom": 4.9, "centre_eV": -2.68, "lower_mark_eV": -4.6, "upper_mark_eV": -0.9}, "Mo 4d": {"electrons_per_atom": 5.3, "centre_eV": -2.72, "lower_mark_eV": -4.7, "upper_mark_eV": -1.0}}, "states_at_the_fermi_level_per_eV_per_atom": 0.46, "mean_states_per_eV_per_atom_in_ranges_from_the_fermi_level": {"−1.5 to 0 eV": 1.06, "−0.3 to 0 eV": 0.45, "0 to 0.3 eV": 0.45, "0 to 1.5 eV": 0.64}, "shares_at_the_fermi_level_percent": {"V 3d": 36, "W 5d": 27, "Mo 4d": 17, "the rest": 20}, "states_at_the_fermi_level_per_eV_per_atom_of_its_element": {"V 3d": 0.59, "W 5d": 0.29, "Mo 4d": 0.27}}, "ground_state": {"method": "r²SCAN", "program": "our DFT code", "energy_above_hull_meV_per_atom": 15, "magnetic_order": "none"}, "notes_on_the_results": {"notes": ["Within 1.5 eV of the Fermi level the density of states, per eV and atom and averaged over about 0.1 eV, is highest (1.52) at −1.20 eV. Within 1.5 eV of the Fermi level it is lowest (0.44) at +0.35 eV."]}, "run_times": {"this_property": ["Our DFT code, r²SCAN single point with density of states (7 atoms, 567 k-points, 3,757-point k-mesh for the density of states): 43 s on 16 vCPUs (AMD EPYC)."]}}